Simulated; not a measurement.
{"formula": "FrLa2F7", "space_group": "Cmmm", "property": "refractive index and optical absorption", "method": {"name": "r²SCAN by independent particles, moved to HSE06's gap, without excitons, local fields, phonons or spin–orbit coupling", "program": "dft", "known_error": "In our tests on 54 crystals with direct gaps over 1.2 eV, it missed the refractive index measured below the gap by 3% on average, while Abbe numbers were about a quarter too high, and absorption near the edge was often only half the measured."}, "notes": ["r²SCAN misplaces the f levels of La, so the transitions from or to them are unreliable.", "The onsets rest on HSE06's gap, which is too narrow in such halides, and leave out excitons, which lower a real edge and so take back part of that error. In our tests on five, that gap lay from 1.5 eV under the measured edge of absorption to 0.3 above it.", "The remaining notes are on the crystal's structure and ground state.", "Nearly all the compounds of Fr from which the hull is built are copies of like elements' compounds, so a missing competing phase is likelier than usual.", "The gap of a halide in r²SCAN is typically 25 to 35% too narrow, by our tests."], "caution": "Some of these results are doubtful; see the notes after them.", "structure": {"cell": {"a": 7.509, "b": 12.205, "c": 4.682}, "sites": [["Fr", "2a", 0, 0, 0], ["La", "4j", 0, 0.3073, 0.5], ["F", "2c", 0.5, 0, 0.5], ["F", "4i", 0, 0.2889, 0], ["F", "8q", 0.1892, 0.1472, 0.5]], "relaxed_in": "r²SCAN", "starting_structure": "a guess, made by putting other elements into another crystal's structure, with its cell estimated from like compounds, by learned potentials and a fit to DFT's volumes"}, "values": {"refractive_index_at_long_wavelengths": 1.49, "electronic_permittivity": 2.23, "refractive_index_at_589_nm": 1.5, "refractive_index_at_589_nm_by_polarisation": {"along a": 1.51, "along b": 1.51, "along c": 1.5}, "birefringence_at_long_wavelengths": 0.013, "birefringence_at_589_nm": 0.013, "abbe_number": 80, "onset_of_direct_absorption_at_1_per_μm_eV": 8.36, "onset_above_band_gap_eV": 0.23, "onset_of_direct_absorption_at_10_per_μm_eV": 8.77, "direct_absorption_at_589_nm_per_μm": 0, "efficiency_of_an_ideal_solar_cell_0.5_μm_thick_by_direct_absorption_percent": 0.0}, "ground_state": {"method": "r²SCAN", "program": "dft", "energy_above_hull_meV_per_atom": 51, "magnetic_order": "none"}, "notes_on_the_results": {"notes": ["Every transition is moved up by 1.25 eV, which makes the least direct gap 8.13 eV, as in HSE06. That is also its band gap.", "The transition across r²SCAN's least direct gap, at Γ, is weak: its Kane energy 2|p|²/m is 0.45 eV, as a mean over polarisations (1.4 along a, 0.00 along b and 0.00 along c). The first transition at that point whose mean Kane energy is 1 eV or more lies 1.20 eV higher.", "Some polarisation reaches 1 per μm at 8.24 eV, and at 8.87 eV all of them do, a spread of 0.62 eV. By axis, it is first reached at 8.24 eV along a, 8.27 eV along b and 8.87 eV along c.", "Up to 15 eV, the mean ε₂, smoothed by 0.1 eV, has peaks of 1.1 at 9.5 eV, 2.9 at 11.3 eV and 2.9 at 12.0 eV.", "Spin–orbit coupling, which is left out, narrows the least direct gap by 0.08 eV, and may move the onsets by as much."]}, "run_times": {"this_property": ["HSE06 single point with band energies (10 atoms, 36 k-points, bands at 6 k-points): 6 s on 16 vCPUs (AMD EPYC).", "r²SCAN single point with independent-particle optics, 2 runs (10 atoms, 80 k-points): 35 s (1 k-point for the optics, 54 empty bands) and 5.4 min (72 empty bands, k·p interpolation between the k-points) on 4 vCPUs (Intel Xeon).", "Together these used 26 vCPU-minutes."]}}